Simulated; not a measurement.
{"material": "amorphous Zn₅₃Sn₃₄W₁₃ oxide", "family": "amorphous oxide semiconductors", "design": {"base": "Zn", "second": "Sn", "second_percent": 34, "third": "W", "third_percent": 13, "fourth": null, "fourth_percent": 0}, "nominal_atomic_percent": {"O": 61.54, "Sn": 13.08, "W": 5.0, "Zn": 20.38}, "method": "The learned potential PET-MAD-S 1.6 cooled 6 melts of about 100 atoms (starting temperature 2900 to 3900 K) at 64 to 85 K/ps, with its pressure corrected to DFT's, to 45% of their starting temperature, and then to 300 K in a few ps. r²SCAN+rVV10 then relaxed each glass's atoms and volume at 0 K. Springs kept the hot anions from pairing. So fast a quench leaves more disorder than a real glass has, and the composition may really crystallise or unmix. VASP then calculated the cells in r²SCAN+rVV10 at one k-point, without spin. A cell counts as relaxed if no force is over 0.15 eV/Å. A learned potential proposes how the ions follow a strain or a field, and directions in which it slides are pinned. That can leave one cell's modulus a fifth too high. The moduli are Voigt's averages, an upper bound. Neighbours are counted within 1.32 times the cation's usual distance to its three nearest anions, and their means are over the cations. The mean bond length averages each kind of bond's median. The formation energy is from the elements' crystals and molecules, whose runs had their own cutoff and k-meshes, with no correction. The electrons' responses are plain r²SCAN's. ε∞ is from our DFT code, by perturbation theory on a 3×3×3 mesh, with the cells as VASP had relaxed them. The ions' part of κ is VASP's, with Born charges from a finite field at one k-point. The spectrum is VASP's, of independent electrons on a 3×3×3 mesh, with the empty bands raised by HSE06's shift. Tauc's line is fitted where α is 30,000 to 200,000 per cm, and no gap is given where it ends well below the cells' lowest transitions. The index is at 633 nm, from our DFT code's ε∞, with that spectrum's dispersion.", "check_against_measurements": {"summary": "Against measurements on dense films and bulk glasses of oxides and oxynitrides, this method's mean error, and its root-mean-square error in a change, were: density 1% low and 5% (45 cases); Young's modulus 18% low and 21% (29 cases); index 1% high and 3% (34 cases); dielectric constant κ 3% low and 37% (76 cases); Tauc gap 13% low and 23% (31 cases, and 1 with no value). Over amorphous materials of all sorts, they were 1% high and 2% for 50 bond lengths, and 1% high and 13% for 53 coordination numbers. No formation energy or thermal conductivity was compared. Those cases had ε∞ from VASP's finite field at one k-point, so the index and κ with our DFT code's ε∞ haven't been compared with measurements.", "properties": {"density": {"bar": "met", "least_change_taken_as_resolved": "12%"}, "Young's modulus": {"bar": "missed, with an error in a change of 21% (23% among films), against a bar of 11% and 64% for predicting no change", "least_change_taken_as_resolved": "26%"}, "refractive index": {"bar": "missed, with an error in a change of 4.1% among films, against a bar of 3.5% and 19% for predicting no change", "least_change_taken_as_resolved": "7%"}, "dielectric constant κ": {"bar": "missed, with an error in a change of 37% (45% among films), against a bar of 15% and 90% for predicting no change", "least_change_taken_as_resolved": "57%"}, "mean bond length": {"bar": "missed, with an error in a change of 2.7% among films, against a bar of 2% and 22% for predicting no change", "least_change_taken_as_resolved": "4%"}, "mean coordination number": {"bar": "missed, with an error in a change of 13% (15% among films), against a bar of 10% and 69% for predicting no change", "least_change_taken_as_resolved": "17%"}}}, "density_g_per_cm3": {"mean": 6.293, "standard_error": 0.067, "cells": 6}, "youngs_modulus_gpa": {"mean": 97.377, "standard_error": 5.578, "cells": 6}, "refractive_index": {"mean": 2.087, "standard_error": 0.015, "cells": 4}, "static_dielectric_constant": {"mean": 14.014, "standard_error": 0.37, "cells": 4}, "tauc_gap_ev": {"mean": 3.065, "standard_error": 0.06, "cells": 4}, "mean_coordination": {"mean": 5.013, "standard_error": 0.034, "cells": 6}, "mean_bond_length_angstrom": {"mean": 2.009, "standard_error": 0.003, "cells": 6}, "formation_energy_ev_per_atom": {"mean": -1.777, "standard_error": 0.007, "cells": 6}, "reuss_lower_bound_on_youngs_modulus_gpa": 91.494, "neighbours": {"O": {"Sn": {"number": 1.22, "median_distance_angstrom": 2.058}, "W": {"number": 0.418, "median_distance_angstrom": 1.85}, "Zn": {"number": 1.495, "median_distance_angstrom": 2.012}}, "Sn": {"O": {"number": 5.756, "median_distance_angstrom": 2.058}}, "W": {"O": {"number": 5.133, "median_distance_angstrom": 1.85}}, "Zn": {"O": {"number": 4.508, "median_distance_angstrom": 2.012}}}, "spectrum": {"note": "Near and below the gap it includes the defect states that so fast a quench leaves.", "photon_energy_ev": [2.1, 2.6, 3.1, 3.6, 4.1, 4.6, 5.1, 5.6, 6.1], "epsilon_2": [0.0, 0.0, 0.026, 0.245, 0.752, 1.319, 2.032, 2.635, 2.921]}, "notes_on_the_results": {"remarks": ["HSE06's highest filled and lowest empty levels at Γ, which may be a defect's, lie 3.22, 3.14, 2.86, 2.93 eV apart in the cells. It puts the six levels on each side of the gap 1.16 eV further apart, on average, than r²SCAN does.", "Tauc's line is fitted to the cells' mean r²SCAN spectrum of independent electrons, raised by that much, where α is 30,000 to 200,000 cm⁻¹. α first reaches 10,000 cm⁻¹ at 3.40 eV and 100,000 cm⁻¹ at 4.45 eV.", "The cells' own indices are 2.063, 2.129, 2.087, 2.067, and those cells' mean density is 6.269 g/cm³."]}, "run_times": ["melt and quench on the learned potential PET-MAD-S 1.6, 6 runs (99 to 101 atoms): 9,598 to 15,880 s each on 4 vCPUs (AMD EPYC).", "r²SCAN response to a field in our DFT code, 4 runs (99 to 101 atoms): 27 to 35 s each on one H100."]}